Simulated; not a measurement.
{"formula": "C14H18CuIN4S2", "space_group": "C2/c", "property": "band gap", "method": {"name": "HSE06, without phonons or spin–orbit coupling, but for the values that name the coupling", "program": "dft", "known_error": "In our tests on 80 compounds of Cu or Ag, HSE06 missed the measured gap by 0.35 eV on average, and was usually too narrow."}, "notes": ["HSE06's band edges were sought on its k-mesh, at points where the ground state's bands lie at or near their edges, and where its own levels pointed to a narrower gap. So a place that symmetry doesn't fix is usually taken from those bands, and is only rough.", "The change that spin–orbit coupling makes to the gap is from HSE06 made self-consistent with it.", "Coordinates of k are in the reciprocal axes of the conventional cell.", "The remaining notes are on the crystal's structure and ground state.", "r²SCAN binds monovalent Cu in halides too weakly against divalent Cu and the metal, by 0.3 to 0.5 eV for each Cu atom in our tests against measurement. So it makes the real CuCl, CuBr and CuI unstable, and halides with less Cu too stable."], "values": {"band_gap_eV": 3.31, "gap_type": "direct", "valence_top_at": "near k = (0, 0.17, 0)", "conduction_bottom_at": "near k = (0, 0.17, 0)", "least_direct_gap_eV": 3.31, "band_gap_with_spin_orbit_eV": 3.22, "least_direct_gap_with_spin_orbit_eV": 3.22}, "structure": {"cell": {"a": 14.156, "b": 7.535, "c": 17.04, "beta": 113.64}, "sites": [["N", "8f", 0.1199, 0.2639, 0.3346], ["N", "8f", 0.173, 0.0471, 0.4462], ["H", "8f", 0.0051, 0.1284, 0.9309], ["H", "8f", 0.0792, 0.444, 0.9907], ["H", "8f", 0.1089, 0.035, 0.5659], ["H", "8f", 0.1338, 0.3525, 0.6127], ["H", "8f", 0.159, 0.4157, 0.9336], ["H", "8f", 0.1759, 0.278, 0.021], ["H", "8f", 0.1828, 0.3685, 0.2108], ["H", "8f", 0.1851, 0.121, 0.7187], ["H", "8f", 0.2217, 0.5268, 0.2924], ["Cu", "4e", 0, 0.3883, 0.25], ["C", "8f", 0.0266, 0.0153, 0.5478], ["C", "8f", 0.1048, 0.1556, 0.3917], ["C", "8f", 0.1572, 0.414, -0.003], ["C", "8f", 0.2095, 0.3499, 0.6112], ["C", "8f", 0.2155, 0.2642, 0.335], ["C", "8f", 0.2362, 0.391, 0.2771], ["C", "8f", 0.2334, 0.4593, 0.556], ["S", "8f", 0.0194, 0.1746, 0.1105], ["I", "4e", 0, 0.7246, 0.25]], "relaxed_in": "r²SCAN+rVV10", "starting_structure": "a measured one from the Crystallography Open Database"}, "ground_state": {"method": "r²SCAN+rVV10", "program": "dft", "energy_above_hull_meV_per_atom": 175, "band_gap_eV": 2.25, "band_gap_with_spin_orbit_eV": 2.22, "magnetic_order": "none"}, "notes_on_the_results": {"notes": ["The valence bands are as high at the zone-boundary point k = (0.5, 0.5, −0.5), to within 0.01 eV.", "The conduction bands are as low at Γ, to within 0.01 eV.", "The remaining notes are on the crystal's structure and ground state.", "Its volume ends 8% smaller and its cell's b ends 7% shorter than in the measured structure from which it began. The calculation leaves out thermal and zero-point expansion."]}, "run_times": {"this_property": ["HSE06 single point with band energies, 2 runs (80 atoms): 34 s (9 k-points, bands at 3 k-points) and 44 s (15 k-points, bands at 6 k-points) on 32 vCPUs (AMD EPYC).", "HSE06+SOC single point with band energies (80 atoms, 9 k-points, bands at 3 k-points): 3.7 min on 32 vCPUs (AMD EPYC).", "Together these used 2.7 vCPU-hours."]}}